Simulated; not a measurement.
{"formula": "Ba3Cu6Ga5", "space_group": "Immm", "property": "orbital make-up of the electronic states", "method": {"name": "r²SCAN, with Löwdin's projections of the states", "program": "our DFT code", "known_error": "In our tests on 61 crystals, our DFT code and VASP agreed within 0.05 eV on a centre and 1 point on a share nine times in ten, but another choice of orbitals often changes a share by 10 to 60% of itself, and typically moves a centre by 0.1 eV, or by 0.3 for an early metal's d and 0.7 for a metal's p."}, "notes": ["Our DFT code projects the states on free atoms' orbitals, made orthogonal by Löwdin's method, and our own script averages over energy, so counts and shares are approximate.", "A shell's centre is the mean energy of the middle 80% of its filled states, over all its element's atoms, and its marks are the means around their 10% and 90% points. Its count includes its share of the bonds, so a formally empty shell has one too.", "Energies are from the Fermi level, and states are counted down to −12 eV, or −17 for Ba 5p, Ga 4s and Ga 4p. A shell may have gaps between its marks, so its centre is a mean and needn't be a level. Weight in a distant band can pull a mark far out, and the centre too.", "Densities of states are of both spins, and are converged to about 5%, except beside narrow peaks and in dips. Those at the Fermi level are averaged over about 0.1 eV, so beside a steep edge they take in its tail.", "The rest of the states lies in shells that aren't named, such as most elements' outer s, or in no orbital, as between the atoms. Most metals' empty p shells aren't projected on, so their neighbours' counts and shares take in part of that weight.", "The empty d shell of Ba is projected on for the shares, and not for the counts.", "The d shell of Ba is wide enough to take in part of the neighbours' states, so its weight at the Fermi level can be too high.", "These states are calculated without spin–orbit coupling, which would split Ba 5p."], "values": {"filled_shells": {"Ba 5p": {"electrons_per_atom": 5.9, "centre_eV": -13.68, "lower_mark_eV": -14.7, "upper_mark_eV": -12.5}, "Cu 3d": {"electrons_per_atom": 9.7, "centre_eV": -3.14, "lower_mark_eV": -4.0, "upper_mark_eV": -2.3}, "Ga 4s": {"electrons_per_atom": 1.5, "centre_eV": -5.97, "lower_mark_eV": -8.2, "upper_mark_eV": -1.7}, "Ga 4p": {"electrons_per_atom": 2.7, "centre_eV": -2.29, "lower_mark_eV": -6.9, "upper_mark_eV": -0.3}}, "states_at_the_fermi_level_per_eV_per_atom": 0.56, "mean_states_per_eV_per_atom_in_ranges_from_the_fermi_level": {"−1.5 to 0 eV": 0.49, "−0.3 to 0 eV": 0.54, "0 to 0.3 eV": 0.51, "0 to 1.5 eV": 0.4}, "shares_at_the_fermi_level_percent": {"Ga 4p": 51, "Ba 5d": 24, "Cu 3d": 11, "Ga 4s": 3, "the rest": 11}, "states_at_the_fermi_level_per_eV_per_atom_of_its_element": {"Ba 5d": 0.63, "Cu 3d": 0.14, "Ga 4s": 0.044, "Ga 4p": 0.79}}, "structure": {"cell": {"a": 4.199, "b": 11.153, "c": 12.291}, "sites": [["Ba", "2a", 0, 0, 0], ["Ba", "4i", 0, 0, 0.2786], ["Cu", "4h", 0, 0.1689, 0.5], ["Cu", "8l", 0, 0.3004, 0.1081], ["Ga", "2d", 0.5, 0, 0.5], ["Ga", "8l", 0, 0.2974, 0.3295]], "relaxed_in": "r²SCAN", "starting_structure": "a calculated one from the Alexandria database"}, "ground_state": {"method": "r²SCAN", "program": "our DFT code", "energy_above_hull_meV_per_atom": 104, "magnetic_order": "none"}, "notes_on_the_results": {"notes": ["Within 1.5 eV of the Fermi level the density of states, per eV and atom and averaged over about 0.1 eV, is highest (0.56) at the Fermi level. Within 1.5 eV of the Fermi level it is lowest (0.26) at +1.40 eV."]}, "run_times": {"this_property": ["Our DFT code, r²SCAN single point with density of states, 2 runs (14 atoms, 9×9×9 k-mesh, 17×17×17 k-mesh for the density of states): 4.1 to 4.4 min each on 16 vCPUs (Intel Xeon).", "Of these, the runs added for the analysis of the shells (methods run: r²SCAN) used 66 vCPU-minutes.", "Of these, the runs added for the analysis of the Fermi level (methods run: r²SCAN) used 71 vCPU-minutes.", "A calculation may also rest on runs that weren't added for it."]}}